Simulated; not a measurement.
{"formula": "Ba4SnTe5", "space_group": "I4", "property": "lattice thermal conductivity", "of": {"temperature_K": 600}, "method": {"name": "the phonons' Boltzmann equation with three-phonon, four-phonon and isotope scattering, and wave-like tunnelling between branches, on forces from r²SCAN+rVV10", "program": "The DFT code, phono3py 4.13 and FourPhonon 1.3, with our own scripts for the force constants", "known_error": "In our tests near 300 K, some in PBEsol, crystals that were too anharmonic for this method or had imaginary modes came out at 0.3 to 4 times the measured value."}, "notes": ["The crystal is taken as perfectly ordered, and any mixing of its elements on one kind of site, as in a solid solution, would usually lower the conductivity, and greatly if their masses differ widely.", "An element's sites are numbered in the order in which the structure lists them.", "Wavevectors q are in the reciprocal axes of the conventional cell.", "The values leave out spin–orbit coupling.", "The remaining notes are on the crystal's structure and ground state.", "The gap in r²SCAN+rVV10 is typically 20 to 30% too narrow, by our tests.", "With spin–orbit coupling a gap in r²SCAN+rVV10 is usually too narrow, so it needn't be nearer the real one than the gap without."], "caution": "Some of these results are doubtful; see the notes after them.", "structure": {"cell": {"a": 10.909, "c": 6.965}, "sites": [["Ba", "8c", 0.098, 0.2999, 0], ["Sn", "2a", 0, 0, 0.471], ["Te", "2a", 0, 0, 0.0463], ["Te", "8c", 0.0964, 0.2888, 0.4989]], "relaxed_in": "r²SCAN+rVV10", "starting_structure": "a calculated one from the Alexandria database"}, "values": {"conductivity_W_per_m_K": null}, "ground_state": {"method": "r²SCAN+rVV10", "program": "dft", "energy_above_hull_meV_per_atom": 34, "magnetic_order": "none"}, "notes_on_the_results": {"notes": ["The conductivity isn't settled, since in displacements as large as thermal motion's at 600 K the cubic forces are 31.5% of the harmonic ones, and we trust force constants of the lattice at rest only up to 30%. The fitted force constants give no imaginary phonon.", "Its phonons' widths are on average 22.8% of their frequencies, counting none as over 100%, where we trust this perturbation theory only up to 8%. Without four-phonon scattering, whose calculated rates are unsure once they are so high, the mean width would be 9.9%. The solution itself came to 0.58 W/(m K), as a mean over directions. That and the figures below may be far off, and count as no values. In our tests, crystals that were too anharmonic mostly came out at 0.4 to 0.9 times their measured conductivities, but CuI at 4 times. The force constants were fitted to the forces in 142 randomly displaced supercells, with Born charges found by perturbation theory with r²SCAN.", "By direction, the solution came to 0.59 W/(m K) in the plane of a and b, and 0.57 along c.", "The heat capacity is 1.00 MJ/(m³ K). In displacements as large as classical thermal motion's, the cubic forces are 32% of the harmonic ones. The strongest bonds set that figure, which says little of a loosely held atom. Over all the modes, most of which carry little heat, the phonons' widths are on average 22.8% of their frequencies, and would be 9.9% without four-phonon scattering. Four-phonon collisions make 35% of the scattering of those that carry the heat.", "Half of the heat is carried by phonons below 26 cm⁻¹, and nine tenths below 94, in a spectrum that reaches 144. Half is carried by free paths of over 6.0 nm, in modes that hold 1.3% of the heat capacity. Half is carried by phonons that are faster than 1.5 km/s, and half by those that live longer than 3.3 ps. These medians follow whichever modes still carry the heat, so more scattering can raise them.", "By frequency, in steps of 20 cm⁻¹ from zero, the shares of the heat are 35, 25, 10, 17, 6 and 5%, with 2% above 120. By branch, counted from the lowest at each wavevector, the first 6 carry 34, 17, 9, 0, 1 and 1%, and the other 24 together 38%.", "These are the 8 modes with the largest shares of the heat on this mesh of 882 wavevectors, each with its number of equivalent wavevectors, its frequency, speed and lifetime, and their joint share: branch 1 at q = (1/7, 0, 0), ×4, 6 cm⁻¹, 1.4 km/s, 110 ps, 4.2%; branch 1 at q = (1/7, 0, 1/9), ×8, 11 cm⁻¹, 2.2 km/s, 16 ps, 3.3%; branch 3 at q = (1/7, 0, 1/9), ×8, 21 cm⁻¹, 3.0 km/s, 7.3 ps, 2.9%; branch 2 at q = (1/7, 0, 0), ×4, 8 cm⁻¹, 2.8 km/s, 16 ps, 2.6%; branch 1 at q = (1/7, 1/7, 0), ×4, 8 cm⁻¹, 1.3 km/s, 64 ps, 2.2%; branch 1 at q = (1/7, 1/7, 1/9), ×8, 15 cm⁻¹, 2.6 km/s, 7.4 ps, 1.8%; branch 2 at q = (0, 0, 1/9), ×2, 7 cm⁻¹, 1.3 km/s, 72 ps, 1.8%; branch 1 at q = (0, 0, 1/9), ×2, 7 cm⁻¹, 1.4 km/s, 60 ps, 1.5%. The modes nearest Γ also stand for the longer waves that the mesh misses, so their shares, and those of the lowest frequencies, depend on the mesh. The four-phonon rates are sampled at random, so the lifetime and share of a mode that is scattered mostly that way can be far off.", "It would be 64% higher without four-phonon scattering, the same with one isotope of each element, and 1% lower by relaxation times, which treat every collision as resisting the flow. Tunnelling between modes gives 39% of it, or 0.23 W/(m K), which is left out of the shares of the heat above. Our own correction for the longest sound waves, which phono3py's mesh samples poorly, gives 7% of the conductivity. In grains of 100 nm, whose walls scatter every phonon, it is 0.53 W/(m K), or 91% as much. That includes 0.23 W/(m K) of tunnelling, which was calculated again with the walls' scattering added to the modes' widths. Of the heat in those grains, tunnelling aside, half is carried below 32 cm⁻¹ and nine tenths below 96, and the lowest three branches carry 53%. Tunnelling isn't calculated again for the mean values without four-phonon scattering and with one isotope of each element, but is held at 0.23 W/(m K).", "By the fitted force constants, the lowest optical mode at Γ is 42 cm⁻¹, moving the atoms mostly perpendicular to c, with 61% of its kinetic energy on Sn, 27% on Te (24% on Te2) and 12% on Ba; and the lowest mode of the waves that double the cell, at q = (1/2, 1/2, 0), is 25 cm⁻¹, moving the atoms mostly along c, with 52% of its kinetic energy on Ba and 46% on Te (46% on Te2). Under 40 cm⁻¹ the fit can be off by tens of cm⁻¹, and can hide a weak instability. A mode can be low because its atoms are heavy, so these shares needn't show which atom is held most loosely.", "At 600 K its phonons are strongly damped. Heat then also shifts their frequencies, which is left out, and can change the value by a third or more.", "A separate calculation of its harmonic spectrum, by frozen waves, found no imaginary mode at its own wavevectors."]}, "run_times": {"this_property": ["Drawing of randomly displaced supercells: 1 s on 4 vCPUs (AMD EPYC).", "r²SCAN+rVV10 single point, 126 runs: from 9 s (30 atoms, 6 k-points) to 30 s (50 atoms, 2×2×2 k-mesh) on 16 vCPUs (AMD EPYC), summing to 31 min.", "r²SCAN+rVV10 single point, 20 runs (30 atoms, 4 k-points): 21 to 24 s each on 4 vCPUs (AMD EPYC), summing to 7.5 min.", "r²SCAN DFPT permittivity and Born charges with their ground state (10 atoms, 45 k-points, 6×6×6 k-mesh for the density and further k-points of its own for the field's response): 66 s on 16 vCPUs (AMD EPYC).", "phono3py and FourPhonon, phonon Boltzmann transport with three-phonon scattering and randomly sampled four-phonon processes, after a fit of force constants to given forces (10 atoms, 882 three-phonon q-points): 4.2 min on 16 vCPUs (AMD EPYC).", "Together these used 10 vCPU-hours."]}}